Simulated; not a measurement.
{"formula": "Ba2MgBiSb", "space_group": "Cmc2_1", "property": "band gap", "method": {"name": "HSE06, without phonons or spin–orbit coupling, but for the values that name the coupling", "program": "dft", "known_error": "In our tests on 56 compounds of Tl, Pb or Bi, HSE06 without spin–orbit coupling missed the measured gap by 0.5 eV on average, and was usually too wide."}, "notes": ["The change that spin–orbit coupling makes to the gap is from HSE06 made self-consistent with it.", "In our tests on 16 gaps under 4 eV, HSE06 with the coupling was 0.2 eV narrower than measured on average, and it can be 1 eV narrower in an ionic crystal.", "Coordinates of k are in the reciprocal axes of the conventional cell.", "The remaining notes are on the crystal's structure and ground state.", "The ground state's two gaps alone don't show whether spin–orbit coupling has inverted the bands."], "values": {"band_gap_eV": 1.19, "gap_type": "indirect", "valence_top_at": "Γ", "conduction_bottom_at": "zone-boundary point k = (0, 1, 0)", "least_direct_gap_eV": 1.28, "least_direct_gap_at": "Γ", "band_gap_with_spin_orbit_eV": 0.82, "least_direct_gap_with_spin_orbit_eV": 0.91}, "structure": {"cell": {"a": 4.957, "b": 18.597, "c": 8.423}, "sites": [["Ba", "4a", 0, 0.033, 0], ["Ba", "4a", 0, 0.2022, 0.3171], ["Mg", "4a", 0, 0.4085, 0.145], ["Bi", "4a", 0, 0.1693, 0.7258], ["Sb", "4a", 0, 0.44, 0.7946]], "relaxed_in": "r²SCAN+rVV10", "starting_structure": "a calculated one from the Open Quantum Materials Database"}, "ground_state": {"method": "r²SCAN+rVV10", "program": "dft", "energy_above_hull_meV_per_atom": 5, "band_gap_eV": 0.99, "band_gap_with_spin_orbit_eV": 0.69, "magnetic_order": "none"}, "run_times": {"this_property": ["HSE06 single point with band energies (10 atoms, 48 k-points, bands at 2 k-points): 39 s on 32 vCPUs (AMD EPYC).", "HSE06 single point with band energies, 2 runs (10 atoms): 25 s (12 k-points, bands at 4 k-points) and 44 s (36 k-points, bands at 3 k-points) on 16 vCPUs (AMD EPYC).", "HSE06+SOC single point (10 atoms, 36 k-points): 2.4 min on 16 vCPUs (AMD EPYC).", "Together these used 78 vCPU-minutes."]}}